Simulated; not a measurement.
{"formula": "RbLiAcCl5", "space_group": "C2/c", "property": "Bader charges", "method": {"name": "r²SCAN+rVV10, with Bader's analysis of the density", "program": "our DFT code", "known_error": "In our tests on over 100 crystals, our DFT code's and VASP's mean charges of an element differed by 0.01 e in the median, and by about 0.3 e at most, in perchlorates, where our DFT code's match a calculation with all the electrons."}, "notes": ["A Bader charge is not an oxidation state: in a salt it's usually smaller, and in an alloy it also counts how the atoms share the space.", "Our own script averages the atoms' charges, and gives any maximum of the density on a bond between two like atoms of a non-metal or metalloid to those atoms.", "The values leave out spin–orbit coupling.", "The remaining notes are on the crystal's structure and ground state.", "The gap of a halide in r²SCAN+rVV10 is typically 25 to 35% too narrow, by our tests."], "values": {"mean_charges_e": {"Rb": 0.88, "Li": 0.91, "Ac": 2.27, "Cl": -0.81}, "mean_basin_volumes_Å3": {"Rb": 29.7, "Li": 3.8, "Ac": 24.6, "Cl": 38.8}}, "structure": {"cell": {"a": 8.891, "b": 12.409, "c": 10.162, "beta": 110.32}, "sites": [["Rb", "4e", 0, 0.3651, 0.25], ["Li", "4e", 0, 0.6866, 0.25], ["Ac", "4a", 0, 0, 0], ["Cl", "4e", 0, 0.1073, 0.25], ["Cl", "8f", 0.1262, 0.2007, 0.6328], ["Cl", "8f", 0.1746, 0.4256, 0.9352]], "relaxed_in": "r²SCAN+rVV10", "starting_structure": "a calculated one from the Alexandria database"}, "ground_state": {"method": "r²SCAN+rVV10", "program": "our DFT code", "energy_above_hull_meV_per_atom": 130, "magnetic_order": "none"}, "notes_on_the_results": {"notes": ["The basins leave out 4% of the cell, where the density is under 0.001 electrons per bohr³."]}, "run_times": {"this_property": ["Our DFT code, r²SCAN+rVV10 single point with Bader charges (16 atoms, 84 k-points): 40 s on 16 vCPUs (Intel Xeon)."]}}